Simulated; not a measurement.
{"formula": "MgAgCd2", "space_group": "Pmmn", "property": "orbital make-up of the electronic states", "method": {"name": "r²SCAN, with Löwdin's projections of the states", "program": "our DFT code", "known_error": "In our tests on 61 crystals, our DFT code and VASP agreed within 0.05 eV on a centre and 1 point on a share nine times in ten, but another choice of orbitals often changes a share by 10 to 60% of itself, and typically moves a centre by 0.1 eV, or by 0.3 for an early metal's d and 0.7 for a metal's p."}, "notes": ["Our DFT code projects the states on free atoms' orbitals, made orthogonal by Löwdin's method, and our own script averages over energy, so counts and shares are approximate.", "A shell's centre is the mean energy of the middle 80% of its filled states, over all its element's atoms, and its marks are the means around their 10% and 90% points. Its count includes its share of the bonds, so a formally empty shell has one too.", "In our tests against measurement (in arXiv:1505.05245 and arXiv:2007.11150), r²SCAN put the d states of Zn and Cd 1.6 to 3.2 eV too high.", "Energies are from the Fermi level, and states are counted down to −12 eV, or −17 for Cd 4d. A shell may have gaps between its marks, so its centre is a mean and needn't be a level. Weight in a distant band can pull a mark far out, and the centre too.", "Densities of states are of both spins, and are converged to about 5%, except beside narrow peaks and in dips. Those at the Fermi level are averaged over about 0.1 eV, so beside a steep edge they take in its tail."], "caution": "Some of these results are doubtful; see the notes after them.", "structure": {"origin_choice": 2, "cell": {"a": 4.838, "b": 6.052, "c": 5.307}, "sites": [["Mg", "2a", 0.25, 0.25, 0.1468], ["Ag", "2b", 0.25, 0.75, 0.1651], ["Cd", "4e", 0.25, 0.5015, 0.6644]], "relaxed_in": "r²SCAN", "starting_structure": "a guess, made by putting other elements into another crystal's structure, and relaxing or resizing it with learned potentials"}, "values": {"filled_shells": {"Ag 4d": {"electrons_per_atom": 9.9, "centre_eV": -5.31, "lower_mark_eV": -5.8, "upper_mark_eV": -4.7}, "Cd 4d": {"electrons_per_atom": 10.0, "centre_eV": -9.48, "lower_mark_eV": -9.9, "upper_mark_eV": -9.0}}, "states_at_the_fermi_level_per_eV_per_atom": 0.26, "mean_states_per_eV_per_atom_in_ranges_from_the_fermi_level": {"−1.5 to 0 eV": 0.3, "−0.3 to 0 eV": 0.25, "0 to 0.3 eV": 0.25, "0 to 1.5 eV": 0.25}, "shares_at_the_fermi_level_percent": {"Ag 4d": 3, "Cd 4d": 1, "the rest": 97}, "states_at_the_fermi_level_per_eV_per_atom_of_its_element": {"Ag 4d": 0.028, "Cd 4d": 0.004}}, "ground_state": {"method": "r²SCAN", "program": "our DFT code", "energy_above_hull_meV_per_atom": 0, "magnetic_order": "none"}, "notes_on_the_results": {"notes": ["Within 1.5 eV of the Fermi level the density of states, per eV and atom and averaged over about 0.1 eV, is highest (0.35) at −1.15 eV. Within 1.5 eV of the Fermi level it is lowest (0.20) at +0.95 eV.", "The rest of the states lies in shells that aren't named, such as most elements' outer s, or in no orbital, as between the atoms. At the Fermi level it is so large that the named shells are a poor description. Most metals' empty p shells aren't projected on, so their neighbours' counts and shares take in part of that weight.", "The remaining notes are on the crystal's structure and ground state.", "Learned potentials relaxed some other structures of this formula and put them higher, and DFT didn't calculate them, so one may still be lower."]}, "run_times": {"this_property": ["Our DFT code, r²SCAN single point with density of states (8 atoms, 336 k-points, 2,002-point k-mesh for the density of states): 33 s on 16 vCPUs (Intel Xeon)."]}}